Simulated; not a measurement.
{"film": "amorphous In–Ga–Zn oxide (In:Ga:Zn = 1:4:1)", "defect": "an oxygen vacancy", "method": "Plane-wave PAW DFT in VASP 6.6.1, with the potentials In_d, Ga_d_GW, Zn, O and H, at 450 eV, in a periodic amorphous cell of about 72 metal atoms, made self-consistent at the one k-point (¼, ¼, ¼). Each run begins with a rough one in PBEsol, which in a charged cell gives a BRMIX warning, as it starts from neutral atoms. Every run is a single point at a structure that r²SCAN relaxed in our DFT code, in a cell that a learned potential had quenched. A defect's structure is a minimum from a search about one site. It needn't be the lowest there, nor its charge the stable one. The cell has one defect for about 100 O, and a uniform background cancels any charge. Its O are matched to the perfect film's by the least movement, which also names any vacant site, and a distance from the defect is from the nearest of that site and its H. The O K edge is the absorption of X-rays by one O's 1s electron, in the dipole approximation, as the mean of three polarisations. The cell is made self-consistent, without spin, with a whole 1s electron or half of one taken from that O and from the cell, in the meta-GGA r²SCAN or LAK. With that density held, the empty levels are found at four special k-points. A line's energy is its level, plus the cost in total energy of the whole hole in the same functional, plus one constant for each method, which puts crystalline ZnO's highest peak at 537.6 eV, the median of seven published spectra, which span 1.1 eV. Lines are Gaussians, 1 eV wide at half height, and there are no vibrations or excitations of a second electron. Everything is for 528 to 548 eV. The edge is where the cross-section first reaches 0.25 Mb, the mean energy is weighted by it, and a peak is a maximum that stands out by 3% of the highest. An initial-state shift is the depth of r²SCAN's 1s level with no hole, less the mean in the perfect cell. For that, the levels of the half of the atoms that lie furthest from the defect are aligned with the perfect cell's. The O is the hydroxyl's, or at a vacancy the one within 4 Å whose level the vacancy changes most, up or down. It's compared with the O at the same site of the perfect film. A film's spectrum would be the mean over all its O. The initial-state shifts aren't corrected for the charged defect's periodic images or background. In, Ga and Zn count as bonded to O within 2.65, 2.35 and 2.5 Å, and to H within 2.45, 2.2 and 2.25, and H to O within 1.3.", "film's_making": "The film is modelled by 8 cubic, periodic and stoichiometric cells of 174 atoms, with no surface and no hydrogen of their own. A learned potential cooled each from a melt, at 10 K/ps from 1,900 to 700 K, at no pressure. r²SCAN relaxed the cells to zero pressure, though a cube keeps a shear stress of about 1 GPa, and aged them: it put a vacancy (neutral, and +2) or a proton at each O, or a hydride beside each metal atom, relaxed, undid that and relaxed again, and kept any form that was over 0.04 eV lower with no O–O or metal–metal bond. A wider search can still find lower ones. A sputtered or ALD film isn't made so, and its structure may differ.", "known_errors": "At three sites in r²SCAN with a whole hole, a 3×3×3 mesh in place of the four k-points changed the cross-section by 1% on average, and moved the edge and peaks by at most 0.1 eV, though a faint peak can come or go. No larger cell was tried, and no second code has repeated a spectrum.", "lab_check": "Six measured peaks of crystalline β-Ga₂O₃, In₂O₃ and Mg(OH)₂ were compared with our nearest ones. On the scale that we had fixed beforehand, from the highest peaks of ZnO and MgO, r²SCAN's with a whole hole were 1.0 eV off on average, or 30% of the peaks' spacing, which misses our bar of 15%. That matched different peaks of MgO, so after seeing the spectra we set the scale here on ZnO alone. On it the miss is 0.5 eV (15%) with a whole hole in either functional, which is no fresh test. Half a hole does as well on the oxides, but gives no separate first peak in the hydroxide. The heights weren't checked, and we found no measured spectrum of a film like these or of a defect.", "series": "O K edges: oxygen vacancies in amorphous In–Ga–Zn oxide (In:Ga:Zn = 1:4:1)", "cell": {"name": "cell 7, site 170", "atoms_with_no_defect": "In12 Ga48 Zn12 O102", "side_Å": 12.89, "film's_density_g/cm³": 5.53}, "charge": "+2", "metals_about_the_vacant_site_in_the_perfect_film": "Ga2Zn", "atoms_within_4_Å_of_the_defect_or_described_below,_by_their_numbers_in_this_cell,_xyz_in_Å": "the vacant site: 0.00 0.00 0.00; O 103: 1.23 -1.45 -0.48; Zn 67: -0.15 -1.77 0.88; Ga 27: 2.10 0.15 -1.05; O 158: 1.30 -1.03 2.08; O 155: -1.13 2.24 -0.98; O 79: -2.76 0.18 -0.46; Ga 22: -2.33 1.82 0.34; O 149: -1.52 -2.50 -0.57; O 148: 1.38 0.71 -2.65; O 87: 2.52 1.92 -0.55; O 116: -1.67 1.97 2.01; Zn 68: -1.10 1.70 -2.87; In 7: 2.93 -1.87 1.05; Zn 66: -3.30 -1.53 -0.07; O 108: -1.07 -2.89 2.13; O 115: 3.68 -0.63 -0.48; O 130: 0.27 -2.28 -3.08; O 160: -1.04 -0.54 3.71; Zn 60: -0.22 3.35 2.05; In 8: 1.77 -3.01 -1.86; Ga 49: -1.35 -2.82 -2.45", "O": "atom 115", "is": "the most changed O within 4 Å", "neighbours_(and_how_many_O_each_metal_has)": "Ga at 1.85 Å (4 O), Ga at 1.90 Å (5 O), In at 2.12 Å (6 O)", "from_the_defect_Å": 3.77, "in_the_perfect_film": "Ga at 1.88 Å (4 O), Ga at 1.95 Å (4 O), In at 2.19 Å (6 O), In at 2.58 Å (6 O)", "moved_from_there_Å": 0.86, "initial-state_shift_in_r²SCAN_eV": -0.47, "of_which_the_change_from_the_perfect_film_eV": -1.1, "absorption_in_the_perfect_film": {"cross-section_in_Mb_at_every_0.5_eV_from_528_eV": {"r²SCAN, whole hole": "0.00 0.00 0.00 0.00 0.00 0.00 0.00 0.01 0.03 0.11 0.32 0.73 1.20 1.60 1.61 1.18 0.80 0.73 0.83 0.88 0.77 0.62 0.58 0.60 0.56 0.49 0.45 0.41 0.36 0.30 0.28 0.31 0.33 0.32 0.29 0.27 0.26 0.25 0.26 0.29 0.28", "r²SCAN, half a hole": "0.00 0.00 0.00 0.00 0.00 0.00 0.01 0.02 0.06 0.15 0.31 0.51 0.80 1.26 1.55 1.36 1.09 1.08 1.15 1.16 0.99 0.85 0.83 0.83 0.76 0.68 0.63 0.55 0.44 0.39 0.40 0.40 0.39 0.37 0.34 0.31 0.29 0.29 0.32 0.31 0.29", "LAK, whole hole": "0.00 0.00 0.00 0.00 0.00 0.00 0.00 0.01 0.04 0.12 0.33 0.73 1.18 1.59 1.60 1.17 0.81 0.72 0.78 0.80 0.71 0.58 0.56 0.56 0.53 0.48 0.44 0.40 0.35 0.30 0.28 0.30 0.32 0.31 0.28 0.27 0.26 0.25 0.26 0.28 0.27"}, "peaks_in_eV_(and_Mb)": {"r²SCAN, whole hole": "534.7 (1.68), 537.4 (0.88)", "r²SCAN, half a hole": "535.0 (1.55), 537.3 (1.18)", "LAK, whole hole": "534.7 (1.67), 537.4 (0.81)"}, "edge_eV": {"r²SCAN, whole hole": 532.88, "r²SCAN, half a hole": 532.83, "LAK, whole hole": 532.85}, "mean_energy_eV": {"r²SCAN, whole hole": 538.21, "r²SCAN, half a hole": 538.59, "LAK, whole hole": 538.19}}, "absorption_with_the_defect": {"cross-section_in_Mb_at_every_0.5_eV_from_528_eV": {"r²SCAN, whole hole": "0.00 0.00 0.00 0.00 0.00 0.01 0.04 0.10 0.20 0.37 0.59 0.88 1.09 0.96 0.64 0.49 0.50 0.58 0.63 0.66 0.67 0.67 0.71 0.80 0.92 0.91 0.68 0.53 0.50 0.50 0.50 0.49 0.47 0.45 0.45 0.43 0.42 0.40 0.39 0.38 0.37", "r²SCAN, half a hole": "0.00 0.00 0.00 0.00 0.01 0.03 0.07 0.13 0.22 0.33 0.50 0.78 1.03 0.97 0.77 0.64 0.58 0.59 0.68 0.75 0.75 0.72 0.72 0.79 1.00 1.09 0.92 0.77 0.69 0.65 0.63 0.61 0.58 0.56 0.52 0.53 0.53 0.49 0.47 0.45 0.40", "LAK, whole hole": "0.00 0.00 0.00 0.00 0.00 0.02 0.05 0.11 0.21 0.37 0.58 0.86 1.07 0.91 0.60 0.49 0.51 0.57 0.59 0.62 0.63 0.62 0.68 0.78 0.89 0.86 0.64 0.51 0.50 0.50 0.50 0.47 0.44 0.44 0.45 0.43 0.41 0.39 0.38 0.38 0.36"}, "peaks_in_eV_(and_Mb)": {"r²SCAN, whole hole": "534.0 (1.10), 540.2 (0.95)", "r²SCAN, half a hole": "534.1 (1.04), 537.7 (0.76), 540.4 (1.10)", "LAK, whole hole": "534.0 (1.08), 540.2 (0.91)"}, "edge_eV": {"r²SCAN, whole hole": 532.17, "r²SCAN, half a hole": 532.16, "LAK, whole hole": 532.14}, "mean_energy_eV": {"r²SCAN, whole hole": 539.19, "r²SCAN, half a hole": 539.52, "LAK, whole hole": 539.18}}, "change_from_the_perfect_film_eV": {"edge": {"r²SCAN, whole hole": -0.7, "r²SCAN, half a hole": -0.67, "LAK, whole hole": -0.71}, "mean energy": {"r²SCAN, whole hole": 0.98, "r²SCAN, half a hole": 0.93, "LAK, whole hole": 0.99}}, "run_times": ["r²SCAN ground state, with core levels and field gradients, in VASP, 2 runs (173 to 174 atoms): 835 to 881 s each on 16 vCPUs (AMD EPYC).", "r²SCAN single point with a core hole, and its absorption at that density, in VASP, 2 runs (173 to 174 atoms): 2,314 to 2,379 s each on 16 vCPUs (AMD EPYC).", "r²SCAN single point with half a core hole, and its absorption at that density, in VASP, 2 runs (173 to 174 atoms): 2,329 to 4,388 s each on 16 vCPUs (AMD EPYC, Intel Xeon).", "LAK single point with a core hole, and its absorption at that density, in VASP, 2 runs (173 to 174 atoms): 2,108 to 2,861 s each on 16 vCPUs (Intel Xeon).", "LAK ground state, with core levels and field gradients, in VASP, 2 runs (173 to 174 atoms): 673 to 1,167 s each on 16 vCPUs (AMD EPYC, Intel Xeon)."]}